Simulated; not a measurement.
{"formula": "Nd2US5", "space_group": "Pnma", "property": "surface energy and band edges", "of": {"face": "(1 1 0)", "termination": "S, with 2 S at 0.16 Å beneath it as cut"}, "method": {"name": "r²SCAN on a slab", "program": "our DFT code", "known_error": "Magnets with a gap are untested, and on ten faces of other crystals ionisation energies were on average 0.8 eV too low in r²SCAN and 0.4 eV off in HSE06, and up to 1.7 and 1.1 too low."}, "notes": ["The slab was started in the crystal's magnetic order, and no other was tried at the face.", "Its f electrons can settle in other orbitals than the crystal's, which isn't checked directly. In our tests that moved a metal's surface energy by about 0.1 J/m², and made an oxide's far too high.", "The moments are sizes, for each element's outermost atoms, however deep those lie. Each is within a sphere whose radius is about 0.4 of its atom's shortest bond, so a change in that bond at the face changes the value by that alone.", "The cut breaks 11.0 Nd–S (2.93 to 3.09 Å) and 3.7 U–S (2.67 to 2.76 Å) bonds per nm², for the two new faces together.", "The slab's atoms weren't shaken in DFT, so any distortion that orders the orbitals at the face may have been missed. In our tests with a U on six faces whose ions have a choice of orbitals, shaking lowered two surface energies, by 12 and 23%.", "The band edges leave out the 4f levels of Nd, which may really lie in the gap and set the ionisation energy or the affinity.", "The slab is bare and stoichiometric. A learned potential (PET-OMat) chose its cut and starting positions, from which r²SCAN relaxed it, with its middle held. A reconstruction may have been missed.", "The remaining notes are on the crystal's structure and ground state.", "Nd is calculated as trivalent, with its 4f electrons held in the core, so their moment and levels are left out. Its PAW file is pslibrary's, regenerated with an added f projector that was set by agreement with VASP.", "A partly filled 5f shell has several states in r²SCAN, and a calculation can end in one that is up to 0.1 eV per atom above the lowest, with another gap and another ranking of the magnetic orders.", "The ground state's moments on uranium are the spins alone, without the orbital moments that spin–orbit coupling brings. The real moments on uranium, and their order, may be quite different, or they may vanish.", "r²SCAN puts the filled 5f levels of uranium too high and the empty ones too low, so the real gap may be much wider than r²SCAN's.", "The ground state's band edges weren't searched for again with spin–orbit coupling, so its gap with that may be too wide. The ground state's two gaps alone don't show whether spin–orbit coupling has inverted the bands.", "With spin–orbit coupling a gap in r²SCAN is usually too narrow, unless the bands are inverted, so it needn't be nearer the real one than the gap without.", "The ground state's values with spin–orbit coupling are our DFT code's without it, plus the changes that VASP finds in r²SCAN, since our DFT code can't add it with our PAW files that hold 4f electrons in the core.", "r²SCAN can choose the wrong magnetic order, or give one to a crystal that really has none."], "caution": "Some of these results are doubtful; see the notes after them.", "structure": {"cell": {"a": 11.917, "b": 8.148, "c": 7.543}, "sites": [["Nd", "8d", 0.177, 0, 0.0215], ["U", "4c", 0.0102, 0.25, 0.5726], ["S", "4c", 0.0009, 0.25, 0.9561], ["S", "4c", 0.1856, 0.25, 0.3297], ["S", "4c", 0.2861, 0.25, 0.8026], ["S", "8d", 0.0959, 0.5411, 0.661]], "relaxed_in": "r²SCAN", "starting_structure": "a calculated one from the Materials Project", "slab": {"atoms": 96, "thickness_A": 20.2, "surface_cell": {"a": 7.54, "b": 14.44, "gamma": 90.0}}}, "values": {"surface_energy_J_per_m2": 0.73, "ionisation_energy_eV": 4.77, "electron_affinity_eV": 4.52, "gap_at_face_eV": 0.25, "tensile_surface_stress_averaged_over_directions_N_per_m": 0.8, "outer_atoms_move_out_from_slab_middle_A": {"S": -0.15}, "moment_within_spheres_of_topmost_atoms_μB": {"U": 1.9}, "their_moment_within_spheres_in_the_crystal_μB": {"U": 1.86}}, "ground_state": {"method": "r²SCAN", "program": "our DFT code", "energy_above_hull_meV_per_atom": 0, "magnetic_order_without_4f_moments": "ferromagnetic", "kind_of_order_is_decided_in_this_method": false}, "notes_on_the_results": {"notes": ["A calculation of the band edges in HSE06 failed.", "The values leave out spin–orbit coupling, which takes the crystal's gap from 0.25 to 0.06 eV, and can move both band edges. If it inverts the bands, the real face may have states that cross the gap.", "The remaining notes are on the crystal's structure and ground state.", "The magnetic order is undecided, since the lowest states are too close to rank with confidence.", "The gap depends on the order: in r²SCAN and on the same k-points, another state, with opposed spins and no net moment, has a gap that is 0.10 eV wider."]}, "run_times": {"this_property": ["The learned potential PET-OMat, first guess at the structure, which DFT may not use (32 atoms): 11 s on 4 vCPUs (AMD EPYC).", "The learned potential PET-OMat, screening and relaxations of candidate slabs, 3 runs (at most 96 atoms): from 68 s (1 face) to 5.3 min (14 faces) on 16 vCPUs (AMD EPYC), summing to 7.8 min.", "Our DFT code, r²SCAN relaxation in a fixed cell, 6 runs (spin-polarised, cell with vacuum): from 2.4 min (64 atoms, 4 k-points, 5 steps) to 5.8 min (96 atoms, 6 k-points, 5 steps) on 16 vCPUs (AMD EPYC), summing to 23 min.", "Our DFT code, r²SCAN single point, 12 runs (spin-polarised): from 37 s (32 atoms, 60 k-points) to 4.6 min (96 atoms, 12 k-points, cell with vacuum) on 16 vCPUs (AMD EPYC), summing to 25 min.", "Our DFT code, r²SCAN single point with band energies, 5 runs (spin-polarised): from 18 s (32 atoms, 12 k-points, bands at 1 k-point) to 9.0 min (96 atoms, 12 k-points, bands at 14 k-points, cell with vacuum) on 16 vCPUs (AMD EPYC), summing to 23 min.", "Our DFT code, HSE06 single point, 2 runs (32 atoms, 12 k-points, spin-polarised): 8.3 to 13 min each on 32 vCPUs.", "Our DFT code, PBEsol+U single point, 2 runs (32 atoms, 4 k-points, spin-polarised): 41 to 97 s each on 4 vCPUs (AMD EPYC).", "Our DFT code, PBEsol+U search for the lowest filling of the orbitals (32 atoms, 4 k-points, spin-polarised, light settings): 66 s on 4 vCPUs (AMD EPYC).", "Our DFT code, HSE06 single point, with its SCF unconverged, 4 runs (64 atoms, spin-polarised, cell with vacuum): from 8.4 min to 15 min (both of those: 4 k-points) on 32 vCPUs (AMD EPYC), summing to 49 min.", "Our DFT code, HSE06 single point, unfinished, 2 runs (64 atoms, spin-polarised, cell with vacuum): 5.0 h (6 k-points) and 5.0 h (4 k-points) on 32 vCPUs.", "Together these used 379 vCPU-hours.", "These runs were for 3 cuts of its faces together."]}}